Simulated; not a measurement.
{"formula": "Ge3Ir2S3", "space_group": "R-3", "property": "elastic stiffness", "method": {"name": "r²SCAN, from the stresses under strains of about 1% with the atoms relaxed, at 0 K", "program": "dft", "known_error": "In our tests of r²SCAN on semiconductors and insulators without moments, the bulk modulus was typically 6% from the measured one (167 crystals), and the shear modulus 4%, mostly too high (57)."}, "notes": ["The constants are the independent ones, in Voigt's notation, with x along a and y in the plane of a and b.", "The first three moduli are a polycrystal's, as Hill's means of Reuss's and Voigt's bounds, and they give the sound speeds and the Debye temperature. The hydrostatic bulk modulus is a single crystal's, in the limit of zero pressure. The minimum conductivity is Cahill's estimate of what vibrations alone would carry in the same solid fully disordered, at high temperature, and isn't the crystal's.", "An elastically stable crystal can still have unstable vibrations.", "The values leave out spin–orbit coupling.", "The remaining notes are on the crystal's structure and ground state.", "The gap in r²SCAN is typically 20 to 30% too narrow, by our tests."], "values": {"bulk_modulus_GPa": 134, "shear_modulus_GPa": 87.3, "young_modulus_GPa": 215, "poisson_ratio": 0.23, "elastically_stable": true, "elastic_constants_GPa": {"C11": 246, "C12": 73.7, "C13": 79.6, "C33": 249, "C44": 91.4, "C14": 7.0, "C15": 0.0}, "density_g_per_cm3": 8.01, "hydrostatic_bulk_modulus_GPa": 134, "bulk_modulus_bounds_GPa": [134, 134], "shear_modulus_bounds_GPa": [87.0, 87.6], "universal_anisotropy_index": 0.03, "bulk_over_shear_modulus": 1.53, "young_moduli_along_x_y_z_GPa": [209, 209, 209], "linear_compressibilities_along_x_y_z_per_TPa": [2.53, 2.53, 2.4], "longitudinal_sound_speed_km_per_s": 5.59, "transverse_sound_speed_km_per_s": 3.3, "mean_sound_speed_km_per_s": 3.66, "debye_temperature_K": 415, "minimum_lattice_thermal_conductivity_W_per_m_K": 0.98}, "measured": ["Measured on IrGe1.5S1.5 (alloy, skutterudite-type, ordered anions, R-3): density 8.12 g/cm³ (298 K, X-ray density).", "Measured on IrGe1.5S1.5 (alloy, skutterudite-type): density 8.12 g/cm³ (298 K, X-ray diffraction)."], "structure": {"cell": {"a": 11.768, "c": 14.482}, "sites": [["Ge", "18f", 0.0168, 0.1781, 0.3399], ["Ge", "18f", 0.0588, 0.6, 0.6027], ["Ir", "6c", 0, 0, 0.2482], ["Ir", "18f", 0.0004, 0.4987, 0.7528], ["S", "18f", 0.0251, 0.1881, 0.8348], ["S", "18f", 0.0508, 0.596, 0.0958]], "relaxed_in": "r²SCAN", "starting_structure": "a calculated one from the Open Quantum Materials Database"}, "ground_state": {"method": "r²SCAN", "program": "dft", "energy_above_hull_meV_per_atom": 0, "magnetic_order": "none"}, "run_times": {"this_property": ["r²SCAN relaxation in a fixed cell for the elastic constants, 3 runs (32 atoms, 32 k-points): from 27 s (4 steps) to 83 s (5 steps) on 16 vCPUs (AMD EPYC), summing to 2.5 min.", "r²SCAN relaxation in a fixed cell for the elastic constants, 2 runs (32 atoms, 32 k-points): 3 s (3 steps) and 4 s (5 steps) on one H100 GPU.", "Together these used 41 vCPU-minutes and 7 s of an H100."]}}